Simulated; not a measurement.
{"formula": "NiRu4Ga5", "space_group": "P4/mmm", "property": "relaxed structure and formation energy", "method": {"name": "r²SCAN", "program": "dft", "known_error": "On alloys and other crystals with few anions or none in our tests, it missed measured formation enthalpies by 0.05 eV per atom and volumes by 1.5% on average. Its competing phases and elements may have used any of our builds. Put on one zero, their energies agreed within 0.13 meV per atom in nine of ten, but about one magnetic run in fifty ended in another state."}, "notes": ["A learned potential took the relaxation's first steps, and DFT finished it. No distortion of lower symmetry was looked for, except any that an order of spins or orbitals brings, so the crystal may be unstable against one.", "The hull is built from a list of measured and predicted phases of these elements, in the same method. Most of those were relaxed by a learned potential and then loosely by DFT, which in a few left the potential's cell as it was.", "In our tests the cohesive energies of 22 transition metals missed by 0.4 eV per atom on average, and a compound carries its elements' errors in proportion.", "The states at the Fermi level are averaged over about 0.1 eV.", "A label such as Ru1 counts that element's sites, in the structure's order.", "The formation energy is relative to ferromagnetic fcc Ni, hcp Ru and α-Ga.", "Our list of phases has no other structure of this formula, so none was compared."], "structure": {"cell": {"a": 3, "c": 14.666}, "sites": [["Ni", "1a", 0, 0, 0], ["Ru", "2g", 0, 0, 0.1921], ["Ru", "2g", 0, 0, 0.398], ["Ga", "1d", 0.5, 0.5, 0.5], ["Ga", "2h", 0.5, 0.5, 0.0956], ["Ga", "2h", 0.5, 0.5, 0.2962]], "relaxed_in": "r²SCAN", "before_relaxation": {"source": "a calculated one from the Alexandria database", "space_group": "P4/mmm", "cell": {"a": 3.033, "c": 14.863}, "sites": [["Ni", "1a", 0, 0, 0], ["Ru", "2g", 0, 0, 0.1924], ["Ru", "2g", 0, 0, 0.3982], ["Ga", "1d", 0.5, 0.5, 0.5], ["Ga", "2h", 0.5, 0.5, 0.0957], ["Ga", "2h", 0.5, 0.5, 0.2956]]}}, "values": {"formation_energy_eV_per_atom": -0.347, "energy_above_hull_meV_per_atom": 29, "cohesive_energy_eV_per_atom": 4.75, "band_gap_eV": 0.0, "states_at_fermi_level_per_eV_per_atom": 0.72, "unenhanced_sommerfeld_coefficient_mJ_per_K2_per_mol_of_atoms": 1.69, "density_g_per_cm3": 10.21, "volume_Å3_per_atom": 13.2, "magnetic_order": "none", "dimensions_of_bonding": 3, "is_polar": false, "nearest_neighbours_Å": {"Ni–Ga": 2.54, "Ru–Ga": 2.55}, "neighbours": {"Ni": "8 Ga at 2.54 Å, 2 Ru at 2.82 Å and 4 Ni at 3.00 Å", "Ru1": "8 Ga (4 at 2.55 and 4 at 2.61 Å), 1 Ni at 2.82 Å and 5 Ru (4 at 3.00 and 1 at 3.02 Å)", "Ru2": "8 Ga (4 at 2.59 and 4 at 2.60 Å) and 6 Ru (1 at 2.99, 4 at 3.00 and 1 at 3.02 Å)", "Ga1": "8 Ru at 2.60 Å and 6 Ga (2 at 2.99 and 4 at 3.00 Å)", "Ga2": "4 Ni at 2.54 Å, 4 Ru at 2.55 Å and 6 Ga (1 at 2.80, 1 at 2.94 and 4 at 3.00 Å)", "Ga3": "8 Ru (4 at 2.59 and 4 at 2.61 Å) and 6 Ga (1 at 2.94, 1 at 2.99 and 4 at 3.00 Å)"}, "lowest_mixture_of_other_formulas": [{"formula": "NiRu2Ga3", "space_group": "Cmmm", "share_of_atoms": 0.6, "formation_energy_eV_per_atom": -0.408, "structure_is_by_analogy": true}, {"formula": "RuGa2", "space_group": "Fddd", "share_of_atoms": 0.3, "formation_energy_eV_per_atom": -0.439, "structure_is_from": "the Materials Project"}, {"formula": "Ru", "share_of_atoms": 0.1}], "energy_above_that_mixture_meV_per_atom": 29}, "notes_on_the_results": {"notes": ["No lower state came from starting with parallel or opposed spins."]}, "run_times": {"relaxation_and_ground_state": ["The learned potential PET-OMat, first guess at the structure, which DFT may not use (10 atoms): 8 s on 4 vCPUs (AMD EPYC).", "r²SCAN single point, 7 runs (10 atoms): from 11 s (288 k-points, light settings) to 31 s (288 k-points, spin-polarised, light settings) on 4 vCPUs (AMD EPYC), summing to 2.4 min.", "r²SCAN single point, 4 runs (20 atoms, 144 k-points, spin-polarised, light settings): 11 to 20 s each on 16 vCPUs (AMD EPYC), summing to 57 s.", "r²SCAN relaxation (10 atoms, 288 k-points, 5 steps): 24 s on 4 vCPUs (AMD EPYC).", "r²SCAN single point with band energies (10 atoms, 324 k-points, bands at 169 k-points): 10 s on 16 vCPUs (AMD EPYC).", "Together these used 30 vCPU-minutes."]}}